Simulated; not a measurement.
{"formula": "IrPtGe6S2", "space_group": "P-1", "property": "electric field gradients and quadrupole couplings", "method": {"name": "r²SCAN", "program": "dft", "known_error": "These runs use's own PAW data, which differ from the ground state's."}, "notes": ["The gradients are for atoms at rest. Vzz is the tensor's principal value of largest size. A coupling is the size of eQVzz/h, for the isotope's tabulated quadrupole moment Q (Stone, IAEA, INDC(NDS)-0833, 2021). A site's number counts its element's sites in the structure's order.", "Spin–orbit coupling is left out, which can move the gradients at and beside Ir and Pt. In our tests it moved some heavy elements' by next to nothing, and Bi's in Bi₂Se₃ by over half."], "caution": "Some of these results are doubtful; see the notes after them.", "structure": {"cell": {"a": 6.262, "b": 6.303, "c": 6.353, "alpha": 114.08, "beta": 119.24, "gamma": 90.52}, "sites": [["Ir", "1a", 0, 0, 0], ["Pt", "1e", 0.5, 0.5, 0], ["Ge", "2i", 0.1762, 0.6748, 0.093], ["Ge", "2i", 0.1841, 0.2906, 0.4863], ["Ge", "2i", 0.3924, 0.1583, 0.0632], ["S", "2i", 0.2315, 0.6909, 0.4975]], "relaxed_in": "r²SCAN", "starting_structure": "a calculated one from the Alexandria database"}, "values": {"sites": {"Ir": {"Vzz_1e21_V_per_m2": 17.7, "asymmetry": 0.32, "Vzz_axis": "at 87° to its shortest bond (to Ge)", "isotope": "191Ir", "quadrupole_coupling_size_MHz": 349, "highest_NQR_line_MHz": 177}, "Pt": {"Vzz_1e21_V_per_m2": null}, "Ge1": {"Vzz_1e21_V_per_m2": 17.8, "asymmetry": 0.66, "isotope": "73Ge", "quadrupole_coupling_size_MHz": 84.4, "highest_NQR_line_MHz": 13.6}, "Ge2": {"Vzz_1e21_V_per_m2": -28.7, "asymmetry": 0.19, "isotope": "73Ge", "quadrupole_coupling_size_MHz": 136, "highest_NQR_line_MHz": 22.6}, "Ge3": {"Vzz_1e21_V_per_m2": 17.5, "asymmetry": 0.86, "isotope": "73Ge", "quadrupole_coupling_size_MHz": 82.9, "highest_NQR_line_MHz": 12.9}, "S": {"Vzz_1e21_V_per_m2": -4.97, "asymmetry": 0.24, "isotope": "33S", "quadrupole_coupling_size_MHz": 8.34, "highest_NQR_line_MHz": 4.21}}}, "ground_state": {"method": "r²SCAN", "program": "dft", "energy_above_hull_meV_per_atom": 123, "magnetic_order": "none"}, "notes_on_the_results": {"notes": ["In 10²¹ V/m², Vzz comes out as +14.6 (asymmetry 0.80) at Pt. That isn't given as a value, since it's what is left of large parts that cancel, on which our codes have disagreed.", "By Löwdin's projections in the DFT code, Ir's d orbitals hold 8.07 electrons, and dxy + dx²−y² − (dxz + dyz)/2 − dz² is +0.07, with z along the axis of Vzz. These counts move charge from anions to cations, so they compare only between sites with like neighbours, and to about 0.03 electron. A positive imbalance makes Vzz more positive, but uneven p orbitals, which aren't counted, often outweigh it.", "The gradient at Ir is less sure than the known error says.", "At Ge1, Ge2, Ge3 and S, a coarser mesh of k-points may change the gradient by up to a quarter, or by 0.04 × 10²¹ V/m² where it is small.", "Where the asymmetry is near 1, Vzz's sign and axis say little."]}, "run_times": {"this_property": ["r²SCAN single point with electric field gradients (10 atoms, 13×13×13 k-mesh): 2.8 min on 16 vCPUs (Intel Xeon).", "r²SCAN single point with electric field gradients on a coarser k-mesh as a check (10 atoms, 10×10×10 k-mesh): 45 s on 16 vCPUs (Intel Xeon).", "r²SCAN single point (10 atoms, 504 k-points): 17 s on 16 vCPUs (AMD EPYC).", "Together these used 62 vCPU-minutes."]}}